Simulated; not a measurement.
{"material": "amorphous SiO₂/largely crystalline HfO₂ with an oxide layer of 50% In and 50% La, at 10.9×10¹⁴ cations/cm²", "family": "thinner and thicker dipole layers between amorphous silica and largely crystalline hafnia", "design": {"dopant": "In", "codopant": "La", "share": 50, "cations": 12}, "added_cations_1e14_per_cm2": {"In": 5.44, "La": 5.44}, "method": "Learned potentials made this structure. NEP89 quenched the two films, and PET-MAD relaxed them, and then, with every mass set to 25 u, melted the middle of the stack at 5000 K, held it at 3200 K for 4.5 ps, cooled it to 1400 K in 9 ps and then to 100 K, and relaxed it. r²SCAN at 500 eV (PAW, Γ point, dipole correction) then relaxed it for up to 12 steps, towards 0.12 eV/Å. Atoms tagged 0 stayed where the potentials put them, and those tagged 2 moved as one body. The undoped stacks' and crystalline oxides' values were calculated beforehand in the DFT code, with the same PAW files. A threshold shift is the vacuum step of a blank, which is the same stack with a layer of HfO₂, less this stack's. The blank's layer has as many cations as this one. What HSE06 adds to the blank is taken from a blank with eight. No cell was tested for whether bonds still join the silica to the hafnia.", "check_against_measurements": "At this dose the method failed its check. With La, Al and Y, mean shifts from the blank were 0.37 V off, where predicting no shift gives 0.29, though the three came out in the measured order. From the stack with no layer, which wasn't the check's zero, they were 0.20 V off. The measured values were interpolated or scaled from other doses, and the other elements and quantities are unchecked at this one. No measured shift was compared for In. Measured with La alone, in other stacks: −55 mV for each 10¹⁴/cm² (Suarez-Segovia et al., IEEE Electron Device Letters), and −0.35 V from a cap of unknown dose (Sato et al., VLSI Symposium 2008).", "limits": "There is no silicon channel, gate metal or fixed charge, and the layer was put at the interface by hand. The potentials have no explicit long-range electrostatics. PET-MAD's energies favour large dipoles more than r²SCAN's do, so it probably exaggerates differences between layers. The slab's free faces can set its gap. The melt's height is fixed by an assumed volume for each oxide, which the added thickness mostly repeats.", "note": "This is one small glass. Its step scatters from glass to glass by 0.6 to 1.2 V, depending on the layer, so only the mean of many is a prediction. A state's shares are as the DFT code divides it among the atoms, and another division would give other shares.", "zero_of_the_shifts": "The blank only adds HfO₂ to HfO₂, which should shift nothing, yet its vacuum step lies 0.41 ± 0.05 V from that of the stack with no layer, for an unknown cause. So the zero of these shifts is unsure by about that much, and those from the blank were mostly more negative than the measured ones.", "threshold_shift_of_all_cells_V": {"mean": -0.712, "standard_error": 0.066, "cells": 126, "mean_from_the_stack_with_no_layer": -0.309}, "r2SCAN": {"vacuum_step_hafnia_less_silica_eV": -1.746, "slab_gap_eV": 2.777, "highest_filled_state_shares": {"O": 0.93, "Si": 0.01, "Hf": 0.0, "In": 0.01, "La": 0.04}, "lowest_empty_state_shares": {"O": 0.56, "Si": 0.01, "Hf": 0.05, "In": 0.34, "La": 0.04}, "threshold_shift_V": 0.717, "largest_force_left_eV_per_angstrom": 0.346, "dopants": {"In": {"effective_coordination_number": 4.4, "oxygen_bond_angstrom": 2.102, "share_of_its_oxygens_on_Si": 0.33, "share_of_its_oxygens_on_Hf": 0.38}, "La": {"effective_coordination_number": 5.11, "oxygen_bond_angstrom": 2.401, "share_of_its_oxygens_on_Si": 0.44, "share_of_its_oxygens_on_Hf": 0.32}}, "Si_O_Si_bridges": 41, "oxygens_on_one_Si": 14, "O_O_bonds": 0}, "structure_from_the_learned_potentials": {"cell_angstrom": [10.5, 10.5, 31.0], "elements": "O Si O Si O O Si Si O Si O Si O O O O Si O O O O Si Si O O O Si O O O O O Si O O O O Si O O O O Si O O Si Si Si O O O Si O O Si O O O O O O Si Si O O O O O Si Si Si Si O Hf O O Hf O O O Hf Hf O O O Hf O Hf O Hf O O Hf O O O O Hf O O O O O Hf Hf O O Hf Hf O O Hf Hf O Hf O O Hf O O O O O O O O Hf O Hf O Hf O O O O O O Hf O O O Hf Hf Hf O O In O O In O In O La La La In O In O In O O O O O La O La O La O O O", "tags": "001110000111110001010111100110010101011101101011111100110110000000000011112222222112121111212222121111112121222222222121111222211122121211112111111111111111111111111111111111", "positions_angstrom": [[10.264, 2.8, 5.536], [2.263, 7.018, 7.08], [6.616, 4.976, 12.354], [8.169, 1.742, 10.967], [3.995, 7.334, 10.978], [3.798, 2.827, 8.325], [10.419, 5.594, 7.576], [8.931, 3.667, 6.044], [3.517, 6.931, 6.077], [5.009, 8.28, 11.793], [5.103, 1.436, 10.094], [3.985, 2.556, 9.931], [6.485, 7.48, 11.951], [5.37, 9.574, 10.916], [2.628, 7.058, 8.66], [5.298, 7.05, 7.901], [6.586, 6.3, 8.493], [10.27, 4.034, 15.46], [7.691, 7.498, 8.558], [8.622, 6.44, 10.777], [1.378, 5.684, 6.897], [1.364, 0.321, 14.444], [3.542, 4.46, 15.023], [9.337, 2.344, 10.012], [0.624, 0.267, 11.028], [4.754, 1.205, 6.384], [3.985, 2.627, 6.721], [7.519, 0.45, 10.203], [0.723, 2.63, 12.182], [5.816, 10.239, 8.354], [1.142, 0.468, 6.166], [4.611, 5.682, 15.135], [9.658, 3.0, 8.606], [9.249, 8.298, 19.966], [2.437, 2.69, 6.172], [8.814, 1.658, 15.571], [10.167, 6.987, 8.352], [7.059, 6.118, 11.27], [4.593, 3.76, 10.861], [4.667, 8.658, 13.311], [7.506, 3.908, 5.258], [1.675, 8.44, 10.667], [5.98, 0.138, 9.882], [3.308, 9.922, 7.476], [8.592, 1.347, 12.433], [5.055, 7.336, 6.314], [0.624, 9.492, 10.058], [9.052, 7.435, 9.468], [6.275, 5.719, 9.938], [7.134, 2.985, 10.914], [9.626, 8.81, 10.07], [10.214, 2.46, 15.787], [1.452, 8.335, 6.572], [1.031, 9.946, 8.572], [2.525, 7.099, 10.286], [2.271, 0.644, 13.063], [5.306, 8.948, 6.09], [1.794, 5.825, 10.895], [0.082, 1.952, 17.334], [5.923, 6.235, 5.448], [10.247, 4.506, 8.758], [1.723, 9.815, 7.151], [6.281, 4.722, 6.019], [6.855, 5.044, 7.509], [4.933, 3.802, 6.091], [8.547, 2.899, 7.427], [9.44, 5.187, 6.354], [0.447, 2.175, 8.021], [0.943, 2.064, 6.451], [4.836, 10.209, 7.048], [1.574, 1.388, 11.703], [5.915, 3.505, 11.835], [5.919, 8.306, 19.96], [0.656, 9.427, 20.316], [0.604, 6.551, 25.678], [0.599, 8.993, 25.74], [9.354, 2.605, 25.317], [2.35, 6.6, 23.72], [4.1, 6.55, 25.677], [2.351, 1.353, 23.736], [2.35, 7.846, 25.309], [4.144, 4.122, 20.476], [6.935, 9.698, 14.614], [9.35, 9.325, 23.927], [2.328, 8.228, 19.88], [5.853, 2.605, 25.318], [4.061, 0.155, 22.021], [5.708, 1.538, 21.643], [0.811, 4.271, 18.351], [2.358, 6.837, 21.575], [5.848, 6.604, 23.719], [2.091, 7.212, 16.947], [0.603, 5.188, 24.202], [2.351, 4.071, 23.92], [7.602, 8.993, 25.742], [0.602, 3.75, 25.736], [5.794, 0.282, 20.056], [9.351, 7.849, 25.31], [6.111, 3.191, 20.716], [4.092, 7.971, 21.728], [7.589, 5.583, 21.964], [9.3, 3.035, 20.284], [0.675, 2.744, 21.922], [9.312, 6.818, 21.583], [4.101, 10.44, 24.218], [7.599, 8.141, 21.862], [9.354, 6.601, 23.723], [0.583, 4.247, 20.348], [7.602, 10.441, 24.22], [5.853, 4.076, 23.923], [7.603, 1.308, 25.695], [2.352, 2.603, 25.318], [0.601, 10.44, 24.219], [9.355, 4.071, 23.918], [7.605, 5.187, 24.199], [0.605, 1.306, 25.694], [4.099, 8.991, 25.738], [9.524, 1.605, 21.63], [4.103, 1.305, 25.693], [3.997, 2.673, 21.927], [4.169, 5.459, 22.119], [0.589, 5.484, 22.067], [4.337, 3.631, 18.45], [5.852, 9.329, 23.93], [7.605, 3.75, 25.733], [5.852, 1.357, 23.736], [5.851, 7.847, 25.309], [0.596, 7.992, 21.737], [7.524, 9.526, 20.416], [7.612, 0.516, 21.975], [4.101, 5.187, 24.201], [2.35, 9.326, 23.927], [2.687, 4.506, 13.682], [9.352, 1.352, 23.737], [2.474, 5.444, 20.171], [7.6, 6.553, 25.673], [2.306, 0.238, 20.045], [2.323, 1.575, 21.604], [0.572, 0.187, 22.018], [0.466, 9.446, 18.139], [4.101, 3.748, 25.734], [2.232, 9.061, 17.286], [4.084, 9.421, 20.29], [5.868, 6.83, 21.565], [3.978, 9.471, 18.162], [7.361, 2.434, 18.16], [9.287, 8.155, 17.874], [2.39, 10.15, 15.553], [2.571, 4.657, 16.358], [8.877, 1.158, 18.089], [2.33, 2.921, 20.036], [0.638, 5.533, 16.747], [9.409, 0.33, 20.024], [4.453, 6.097, 17.642], [4.861, 0.67, 14.128], [2.397, 2.639, 17.672], [5.805, 2.991, 16.897], [6.419, 4.956, 17.218], [5.918, 9.757, 17.265], [7.844, 9.725, 18.118], [8.618, 0.203, 14.082], [4.199, 3.002, 15.427], [1.019, 1.818, 15.003], [5.394, 0.972, 16.375], [5.592, 2.485, 13.016], [5.669, 7.855, 16.621], [0.84, 4.729, 12.565], [0.043, 9.953, 14.229], [7.569, 4.463, 19.323], [2.667, 1.918, 10.623], [6.245, 7.243, 14.594], [5.477, 5.694, 19.913], [9.436, 6.702, 16.584], [9.592, 5.69, 19.96]]}, "structure_after_r2SCAN": {"cell_angstrom": [10.5, 10.5, 31.0], "elements": "O Si O Si O O Si Si O Si O Si O O O O Si O O O O Si Si O O O Si O O O O O Si O O O O Si O O O O Si O O Si Si Si O O O Si O O Si O O O O O O Si Si O O O O O Si Si Si Si O Hf O O Hf O O O Hf Hf O O O Hf O Hf O Hf O O Hf O O O O Hf O O O O O Hf Hf O O Hf Hf O O Hf Hf O Hf O O Hf O O O O O O O O Hf O Hf O Hf O O O O O O Hf O O O Hf Hf Hf O O In O O In O In O La La La In O In O In O O O O O La O La O La O O O", "tags": "001110000111110001010111100110010101011101101011111100110110000000000011112222222112121111212222121111112121222222222121111222211122121211112111111111111111111111111111111111", "positions_angstrom": [[10.264, 2.8, 5.536], [2.263, 7.018, 7.08], [6.671, 4.893, 12.288], [8.041, 1.757, 10.891], [3.823, 7.215, 11.168], [3.798, 2.827, 8.325], [10.419, 5.594, 7.576], [8.931, 3.667, 6.044], [3.517, 6.931, 6.077], [4.888, 8.252, 11.824], [4.852, 1.234, 10.239], [3.91, 2.508, 9.919], [6.324, 7.397, 12.157], [5.337, 9.221, 10.639], [2.628, 7.058, 8.66], [5.298, 7.05, 7.901], [6.586, 6.3, 8.493], [9.751, 5.029, 15.018], [7.691, 7.498, 8.558], [8.565, 6.522, 10.843], [1.378, 5.684, 6.897], [0.945, 1.214, 14.41], [3.094, 5.403, 14.727], [9.207, 2.22, 9.89], [0.484, 0.388, 10.986], [4.754, 1.205, 6.384], [3.985, 2.627, 6.721], [7.352, 0.378, 10.379], [0.45, 2.982, 11.751], [5.816, 10.239, 8.354], [1.142, 0.468, 6.166], [4.181, 6.599, 14.878], [9.658, 3.0, 8.606], [8.822, 9.639, 19.726], [2.437, 2.69, 6.172], [8.361, 2.621, 15.343], [10.167, 6.987, 8.352], [6.994, 6.162, 11.328], [4.528, 3.726, 10.82], [4.6, 9.058, 13.17], [7.506, 3.908, 5.258], [1.792, 8.661, 10.664], [5.855, 0.029, 9.911], [3.308, 9.922, 7.476], [8.552, 1.625, 12.376], [5.055, 7.336, 6.314], [0.615, 9.578, 10.067], [9.055, 7.452, 9.47], [6.242, 5.8, 9.965], [6.973, 2.95, 10.696], [9.662, 8.803, 10.09], [9.766, 3.464, 15.434], [1.452, 8.335, 6.572], [1.031, 9.946, 8.572], [2.427, 7.193, 10.289], [1.883, 1.181, 13.033], [5.306, 8.948, 6.09], [1.365, 6.089, 10.734], [-0.301, 3.076, 16.975], [5.923, 6.235, 5.448], [10.247, 4.506, 8.758], [1.723, 9.815, 7.151], [6.281, 4.722, 6.019], [6.855, 5.044, 7.509], [4.933, 3.802, 6.091], [8.547, 2.899, 7.427], [9.44, 5.187, 6.354], [0.447, 2.175, 8.021], [0.943, 2.064, 6.451], [4.836, 10.209, 7.048], [1.295, 1.677, 11.521], [5.883, 3.518, 11.735], [5.517, 9.617, 19.658], [0.178, 10.775, 20.0], [0.157, 7.93, 25.3], [0.152, 10.372, 25.362], [8.907, 3.984, 24.939], [1.903, 7.98, 23.342], [3.653, 7.929, 25.299], [1.904, 2.732, 23.358], [1.903, 9.226, 24.931], [3.721, 5.425, 20.121], [6.658, 10.246, 14.83], [8.903, 10.704, 23.549], [1.827, 9.55, 19.445], [5.406, 3.984, 24.94], [3.603, 1.498, 21.644], [5.266, 2.864, 21.273], [0.296, 5.428, 17.97], [1.907, 8.16, 21.177], [5.401, 7.984, 23.341], [1.514, 8.302, 16.684], [0.156, 6.567, 23.824], [1.904, 5.45, 23.542], [7.155, 10.372, 25.364], [0.154, 5.129, 25.358], [5.339, 1.589, 19.708], [8.904, 9.228, 24.932], [5.671, 4.518, 20.36], [3.622, 9.295, 21.315], [7.158, 6.918, 21.578], [8.806, 4.465, 20.013], [0.254, 4.086, 21.511], [8.866, 8.137, 21.217], [3.654, 11.819, 23.84], [7.159, 9.478, 21.556], [8.907, 7.98, 23.345], [0.136, 5.57, 19.94], [7.155, 11.82, 23.842], [5.406, 5.455, 23.545], [7.156, 2.687, 25.317], [1.905, 3.982, 24.94], [0.154, 11.819, 23.84], [8.908, 5.45, 23.54], [7.158, 6.566, 23.821], [0.158, 2.685, 25.316], [3.652, 10.37, 25.36], [9.074, 2.981, 21.261], [3.656, 2.684, 25.315], [3.56, 4.007, 21.578], [3.719, 6.804, 21.728], [0.125, 6.832, 21.659], [3.96, 4.853, 18.101], [5.405, 10.708, 23.552], [7.158, 5.129, 25.354], [5.405, 2.736, 23.358], [5.404, 9.226, 24.931], [0.184, 9.341, 21.404], [7.091, 10.847, 20.101], [7.172, 1.872, 21.618], [3.654, 6.566, 23.823], [1.903, 10.705, 23.549], [2.336, 5.267, 13.354], [8.905, 2.731, 23.359], [2.043, 6.784, 19.744], [7.152, 7.932, 25.295], [1.879, 1.561, 19.604], [1.894, 2.897, 21.215], [0.149, 1.555, 21.655], [-0.079, 10.637, 17.844], [3.654, 5.127, 25.356], [1.757, 10.105, 17.228], [3.692, 10.734, 19.9], [5.434, 8.139, 21.172], [3.638, 10.499, 17.826], [6.966, 3.566, 17.859], [8.883, 9.168, 17.688], [2.03, 11.329, 15.585], [2.007, 5.717, 15.963], [8.443, 2.225, 17.646], [1.921, 4.255, 19.68], [0.108, 6.605, 16.319], [8.987, 1.691, 19.677], [3.806, 7.141, 17.253], [4.43, 0.913, 13.929], [2.003, 3.724, 17.36], [5.438, 3.92, 16.49], [6.141, 5.936, 16.595], [5.619, 10.623, 16.89], [7.46, 10.816, 17.87], [8.206, 0.858, 14.174], [3.688, 3.985, 15.315], [0.498, 2.796, 14.568], [5.103, 1.858, 15.982], [5.576, 2.536, 12.959], [5.425, 8.618, 16.625], [0.372, 5.051, 12.394], [-0.326, 10.75, 14.517], [7.108, 5.696, 18.861], [2.503, 2.025, 10.517], [6.349, 7.597, 14.88], [5.048, 6.994, 19.504], [8.849, 7.768, 16.276], [9.152, 7.102, 19.477]]}, "run_times": ["melt and quench of 2 cells with the learned potential PET-MAD, 64 runs (174 atoms): 2,218 to 4,965 s each on 4 vCPUs (AMD EPYC, Intel Xeon).", "r²SCAN relaxation, 128 runs (174 atoms): 149 to 1,180 s each on 16 vCPUs (AMD EPYC, Intel Xeon).", "HSE06 single point, 4 runs (174 atoms): 470 to 795 s each on 16 vCPUs (AMD EPYC, Intel Xeon)."]}